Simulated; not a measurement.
{"formula": "Nb12PtGa3", "space_group": "Pmmm", "property": "orbital make-up of the electronic states", "method": {"name": "r²SCAN, with Löwdin's projections of the states", "program": "our DFT code", "known_error": "In our tests on 61 crystals, our DFT code and VASP agreed within 0.05 eV on a centre and 1 point on a share nine times in ten, but another choice of orbitals often changes a share by 10 to 60% of itself, and typically moves a centre by 0.1 eV, or by 0.3 for an early metal's d and 0.7 for a metal's p."}, "notes": ["Our DFT code projects the states on free atoms' orbitals, made orthogonal by Löwdin's method, and our own script averages over energy, so counts and shares are approximate.", "A shell's centre is the mean energy of the middle 80% of its filled states, over all its element's atoms, and its marks are the means around their 10% and 90% points. Its count includes its share of the bonds, so a formally empty shell has one too.", "Energies are from the Fermi level, and states are counted down to −12 eV, or −17 for Nb 4d, Ga 4s and Ga 4p. A shell may have gaps between its marks, so its centre is a mean and needn't be a level. Weight in a distant band can pull a mark far out, and the centre too.", "Densities of states are of both spins, and are converged to about 5%, except beside narrow peaks and in dips. Those at the Fermi level are averaged over about 0.1 eV, so beside a steep edge they take in its tail.", "The rest of the states lies in shells that aren't named, such as most elements' outer s, or in no orbital, as between the atoms. Most metals' empty p shells aren't projected on, so their neighbours' counts and shares take in part of that weight.", "These states are calculated without spin–orbit coupling, which would split Pt 5d."], "structure": {"cell": {"a": 5.151, "b": 5.157, "c": 10.37}, "sites": [["Nb", "2m", 0, 0.2527, 0], ["Nb", "2n", 0, 0.2468, 0.5], ["Nb", "2s", 0.5, 0, 0.1195], ["Nb", "2s", 0.5, 0, 0.3709], ["Nb", "4x", 0.252, 0.5, 0.25], ["Pt", "1f", 0.5, 0.5, 0], ["Ga", "1h", 0.5, 0.5, 0.5], ["Ga", "2q", 0, 0, 0.252]], "relaxed_in": "r²SCAN", "starting_structure": "a calculated one from the Alexandria database"}, "values": {"filled_shells": {"Nb 4d": {"electrons_per_atom": 4.2, "centre_eV": -2.02, "lower_mark_eV": -4.5, "upper_mark_eV": -0.4}, "Pt 5d": {"electrons_per_atom": 8.7, "centre_eV": -4.57, "lower_mark_eV": -5.1, "upper_mark_eV": -2.5}, "Ga 4s": {"electrons_per_atom": 1.0, "centre_eV": -7.11, "lower_mark_eV": -7.9, "upper_mark_eV": -3.9}, "Ga 4p": {"electrons_per_atom": 2.3, "centre_eV": -2.75, "lower_mark_eV": -4.4, "upper_mark_eV": -0.9}}, "states_at_the_fermi_level_per_eV_per_atom": 1.14, "mean_states_per_eV_per_atom_in_ranges_from_the_fermi_level": {"−1.5 to 0 eV": 0.87, "−0.3 to 0 eV": 0.93, "0 to 0.3 eV": 1.25, "0 to 1.5 eV": 0.66}, "shares_at_the_fermi_level_percent": {"Nb 4d": 83, "Ga 4p": 5, "Pt 5d": 2, "Ga 4s": 1, "the rest": 9}, "states_at_the_fermi_level_per_eV_per_atom_of_its_element": {"Nb 4d": 1.27, "Pt 5d": 0.37, "Ga 4s": 0.041, "Ga 4p": 0.32}}, "ground_state": {"method": "r²SCAN", "program": "our DFT code", "energy_above_hull_meV_per_atom": 29, "magnetic_order": "none"}, "notes_on_the_results": {"notes": ["Within 1.5 eV of the Fermi level the density of states, per eV and atom and averaged over about 0.1 eV, is highest (1.27) at +0.15 eV. It stays above half of that from −0.62 to +0.58 eV. Within 1.5 eV of the Fermi level it is lowest (0.36) at −0.80 eV."]}, "run_times": {"this_property": ["Our DFT code, r²SCAN single point with density of states (16 atoms, 196 k-points, 1,183-point k-mesh for the density of states): 52 s on 16 vCPUs (AMD EPYC)."]}}